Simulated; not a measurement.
{"formula": "Cu2CdSnSe4", "space_group": "I-42m", "property": "the band gap in LAK, TASK, mTASK or HLE17, semilocal stand-ins for a hybrid", "method": {"name": "a meta-GGA made for gaps, starting from the crystal as relaxed in r²SCAN", "program": "VASP 6.6.1", "settings": {"functional": "TASK"}, "run_in": "TASK", "in_general": "Each meta-GGA is self-consistent on the ground state's structure and magnetic order, without spin–orbit coupling. In our tests against measured gaps, mean errors for s–p semiconductors and wide-gap insulators were: TASK +0.1 and −0.5 eV, mTASK +0.4 and +0.5, LAK −0.2 and −2.4, HLE17 −0.3 and −1.7, and r²SCAN −0.6 and −2.5. All were low for oxides with empty d shells, and TASK averaged −0.7 in oxides and fluorides. VASP gives the levels, and our own scripts find the band edges. Any check in GPAW calls Libxc through a wrapper of our own for LAK and HLE17, and makes some of its PAW files afresh."}, "structure": {"cell": {"a": 5.853, "c": 11.467}, "sites": [["Cu", "4d", 0, 0.5, 0.25], ["Cd", "2a", 0, 0, 0], ["Sn", "2b", 0, 0, 0.5], ["Se", "8i", 0.2441, 0.2441, 0.3595]], "relaxed_in": "r²SCAN", "starting_structure": "a measured one from the Crystallography Open Database"}, "values": {"band_gap_in_TASK_in_eV": 0.3, "excess_of_the_least_direct_gap_over_the_band_gap_in_TASK_in_eV": 0}, "notes_on_the_results": {"notes": ["Band gap in TASK, by VASP, on the structure that r²SCAN gave: 0.30 eV, direct, at Γ.", "Band gap in r²SCAN itself, by our DFT code in the ground state: none, or under 0.05 eV, as the valence and conduction bands touch or nearly do. The valence bands' top is at a point near k = (0.02, 0, 0.01), and the conduction bands' bottom at Γ. The bands cross or nearly do, for instance at Γ. Here k is in the reciprocal axes of the conventional cell."]}, "run_times": {"this_calculation": ["VASP, TASK ground state and band-edge search (8 atoms, 147 k-points): 2.2 min on 16 vCPUs (AMD EPYC)."]}}